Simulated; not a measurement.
{"formula": "BiIn3S6", "space_group": "P2_1/m", "property": "refractive index and optical absorption", "method": {"name": "r²SCAN+rVV10 by independent particles, moved to HSE06's gap, without excitons, local fields, phonons or spin–orbit coupling", "program": "dft", "known_error": "In our tests on 54 crystals with direct gaps over 1.2 eV, it missed the refractive index measured below the gap by 3% on average, while Abbe numbers were about a quarter too high, and absorption near the edge was often only half the measured."}, "notes": ["If p, d or f levels of Bi form a band edge, spin–orbit coupling mixes them, which can brighten a weak or forbidden transition, though not one that parity forbids, and can shrink the spread between polarisations.", "The onsets share the error of HSE06's gap. In our tests on 56 compounds of Tl, Pb or Bi, HSE06 without spin–orbit coupling missed the measured gap by 0.5 eV on average, and was usually too wide.", "Coordinates of k are in the reciprocal axes of the conventional cell.", "The remaining notes are on the crystal's structure and ground state.", "Without spin–orbit coupling, the gap in r²SCAN+rVV10 of a compound of Pb, Bi or Po can be far wider than the real one, as it is in PbTe and Bi₂Te₃.", "With spin–orbit coupling a gap in r²SCAN+rVV10 is usually too narrow, so it needn't be nearer the real one than the gap without."], "caution": "Some of these results are doubtful; see the notes after them.", "structure": {"cell": {"a": 10.711, "b": 3.869, "c": 12.47, "beta": 116.81}, "sites": [["Bi", "2e", 0.1004, 0.25, 0.4104], ["In", "2e", 0.2775, 0.25, 0.7884], ["In", "2e", 0.4703, 0.25, 0.3624], ["In", "2e", 0.8807, 0.25, 0.0341], ["S", "2e", 0.0267, 0.25, 0.763], ["S", "2e", 0.1518, 0.25, 0.1072], ["S", "2e", 0.4869, 0.25, 0.7484], ["S", "2e", 0.6606, 0.25, 0.5795], ["S", "2e", 0.664, 0.25, 0.0651], ["S", "2e", 0.8494, 0.25, 0.4053]], "relaxed_in": "r²SCAN+rVV10", "starting_structure": "a calculated one from the Alexandria database"}, "values": {"refractive_index_at_long_wavelengths": 2.9, "electronic_permittivity": 8.42, "refractive_index_at_589_nm": 3.25, "refractive_index_at_589_nm_by_polarisation": {"nearly perpendicular to the bc plane": 3.16, "at 10° from c": 3.26, "along b": 3.32}, "birefringence_at_long_wavelengths": 0.145, "birefringence_at_589_nm": 0.156, "abbe_number": null, "onset_of_direct_absorption_at_1_per_μm_eV": 2.53, "onset_above_band_gap_eV": 0.18, "onset_of_direct_absorption_at_10_per_μm_eV": 2.84, "direct_absorption_at_589_nm_per_μm": 0, "efficiency_of_an_ideal_solar_cell_0.5_μm_thick_by_direct_absorption_percent": 11.6}, "ground_state": {"method": "r²SCAN+rVV10", "program": "dft", "energy_above_hull_meV_per_atom": 25, "magnetic_order": "none"}, "notes_on_the_results": {"notes": ["Every transition is moved up by 0.46 eV, which makes the least direct gap 2.38 eV, as in HSE06. The band gap in HSE06 is 2.34 eV, and without phonons nothing is absorbed between the two.", "The transition across r²SCAN+rVV10's least direct gap, at a point near k = (0.23, 0, −0.13), is weak: its Kane energy 2|p|²/m is 0.13 eV, as a mean over polarisations. The first transition at that point whose mean Kane energy is 1 eV or more lies 0.35 eV higher.", "Some polarisation reaches 1 per μm at 2.44 eV, and at 2.75 eV all of them do, a spread of 0.31 eV. The first polarisation lies nearly perpendicular to the ab plane and the last along b, 90° apart.", "Up to 9 eV, the mean ε₂, smoothed, has a peak of 14 at 4.5 eV.", "The mean index rises by 0.4252 from 656 to 486 nm, for an Abbe number of 5.3, which doesn't count, since the crystal absorbs at or near those wavelengths.", "Sunlight (AM1.5G) offers 8.3 mA/cm² above the band gap of 2.34 eV, of which a film 500 nm thick on a mirror, with no reflection at its front, absorbs 6.2. With only the radiative loss of a perfect absorber with that gap, a film's efficiency would be 11.6%.", "Spin–orbit coupling, which is left out, narrows the least direct gap by 0.35 eV, and may move the onsets by as much. The absorption at 589 nm could then be much stronger. A solar cell's efficiency could be far from this one."]}, "run_times": {"this_property": ["HSE06 single point with band energies (20 atoms, 18 k-points, bands at 6 k-points): 41 s on 16 vCPUs (AMD EPYC).", "r²SCAN+rVV10 single point with independent-particle optics, 2 runs (20 atoms, 40 k-points): 37 s (1 k-point for the optics, 34 empty bands) and 9.4 min (86 empty bands) on 16 vCPUs (AMD EPYC).", "Together these used 2.9 vCPU-hours."]}}